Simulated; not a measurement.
{"formula": "TmMgGa", "space_group": "P-62m", "property": "surface energy and work function", "of": {"face": "(1 0 -1 0)", "terminations": ["TmMgGa, with Mg at 1.51 Å beneath it as cut", "Mg, with Ga at 0.56 Å beneath it as cut"]}, "method": {"name": "r²SCAN on a slab", "program": "our DFT code", "known_error": "In our r²SCAN tests, work functions were 0.2 eV too low on average and up to 0.7 (37 faces of 16 crystals), and five elements' mean surface energies within 21% of measurement; compounds' are untested."}, "notes": ["The surface stress is rough: in our test on one face of a metal, it went from 0.8 to 1.9 N/m with the mesh and the thickness.", "The cut breaks 12.8 Tm–Mg (3.45 Å), 9.6 Mg–Ga (2.76 to 2.80 Å), 9.6 Tm–Ga (3.05 to 3.06 Å), 6.4 Mg–Mg (3.02 Å) and 6.4 Tm–Tm (3.69 Å) bonds per nm², for the two new faces together.", "The slab's two sides differ, so its energy and stress are their means, and any pair of numbers is in the order of the terminations.", "The slab is bare and stoichiometric. A learned potential (PET-OMat) chose its cut and starting positions, from which r²SCAN relaxed it, with its middle held. A reconstruction may have been missed, and no other thickness was tried.", "The remaining notes are on the crystal's structure and ground state.", "Tm is calculated as trivalent, with its 4f electrons held in the core, so their moment and levels are left out. Its PAW file is pslibrary's, regenerated with an added f projector that was set by agreement with VASP."], "values": {"mean_surface_energy_J_per_m2": 1.43, "work_function_eV": [3.68, 3.95], "mean_tensile_surface_stress_averaged_over_directions_N_per_m": 0.7, "outer_atoms_move_out_from_slab_middle_A": [{"Ga": -0.05, "Mg": 0.02, "Tm": -0.19}, {"Mg": 0.1}]}, "structure": {"cell": {"a": 7.16, "c": 4.376}, "sites": [["Tm", "3f", 0.4279, 0, 0], ["Mg", "3g", 0.7565, 0, 0.5], ["Ga", "1a", 0, 0, 0], ["Ga", "2d", "1/3", "2/3", 0.5]], "relaxed_in": "r²SCAN", "starting_structure": "a measured one from the Crystallography Open Database", "slab": {"atoms": 27, "thickness_A": 18.6, "surface_cell": {"a": 4.38, "b": 7.16, "gamma": 90.0}}}, "ground_state": {"method": "r²SCAN", "program": "our DFT code", "energy_above_hull_meV_per_atom": 0, "magnetic_order_without_4f_moments": "none"}, "notes_on_the_results": {"notes": ["Another cut of this face gives 1.42 J/m², as the mean of its two sides."]}, "run_times": {"this_property": ["The learned potential PET-OMat, first guess at the structure, which DFT may not use (9 atoms): 11 s on 4 vCPUs (AMD EPYC).", "The learned potential PET-OMat, screening and relaxations of candidate slabs, 3 runs (at most 112 atoms): from 22 s (1 face) to 3.6 min (11 faces) on 16 vCPUs (AMD EPYC), summing to 5.2 min.", "Our DFT code, r²SCAN relaxation in a fixed cell, 4 runs (cell with vacuum): from 28 s (27 atoms, 36 k-points, 5 steps) to 71 s (27 atoms, 54 k-points, 6 steps) on 16 vCPUs (AMD EPYC), summing to 3.9 min.", "Our DFT code, r²SCAN single point, 4 runs (cell with vacuum): from 27 s (27 atoms, 64 k-points) to 79 s (27 atoms, 104 k-points) on 16 vCPUs, summing to 4.0 min.", "Our DFT code, r²SCAN single point, 3 runs (9 atoms): from 28 s (960 k-points) to 1.8 min (1,176 k-points) on 4 vCPUs (AMD EPYC), summing to 3.9 min.", "Together these used 3.8 vCPU-hours.", "These runs were for 4 cuts of its faces together."]}}